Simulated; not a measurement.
{"formula": "YPt", "space_group": "Pnma", "property": "plasma frequency and Fermi velocity", "method": {"name": "r²SCAN", "program": "The DFT code and BoltzTraP2 26.3.1", "known_error": "In our tests on 28 metals, its plasma frequencies missed the measured ones by 13% in the median and were mostly too high, most of all in the magnets Fe and FeSn, at 1.7 and 2.6 times the measured."}, "notes": ["BoltzTraP2 interpolated the bands from 520 irreducible k-points. The sums over the Fermi surface are at 300 K, without spin–orbit coupling. The plasma frequency is Drude's, unscreened. All electrons are taken to have one mean free path λ, which isn't calculated. Correlations that make electrons heavier are left out."], "structure": {"cell": {"a": 7.08, "b": 4.489, "c": 5.554}, "sites": [["Y", "4c", 0.1823, 0.25, 0.1407], ["Pt", "4c", 0.0433, 0.25, 0.6536]], "relaxed_in": "r²SCAN", "starting_structure": "a calculated one from the Materials Project"}, "values": {"plasma_frequency_eV": 3.83, "rms_fermi_velocity_1e5_m_per_s": 4.68, "resistivity_times_mean_free_path_1e-16_ohm_m2": 16.6, "lowest_plasma_frequency_eV": 3.13, "highest_plasma_frequency_eV": 4.24, "resistivity_times_mean_free_path_along_best_axis_1e-16_ohm_m2": 13.8, "resistivity_times_mean_free_path_along_worst_axis_1e-16_ohm_m2": 24.2}, "ground_state": {"method": "r²SCAN", "program": "dft", "energy_above_hull_meV_per_atom": 0, "magnetic_order": "none"}, "notes_on_the_results": {"notes": ["The plasma frequency is 4.24 eV along b, 4.02 along a and 3.13 along c, with a root mean square of 3.83.", "The resistivity times λ is 13.8 × 10⁻¹⁶ Ω m² along b, 15.1 along a and 24.2 along c, with a harmonic mean of 16.6."]}, "run_times": {"this_property": ["r²SCAN single point with band energies (8 atoms, 240 k-points, bands at 84 k-points): 24 s on 4 vCPUs (AMD EPYC).", "r²SCAN single point with band energies, 4 runs (8 atoms, 240 k-points): from 6 s (bands at 210 k-points) to 25 s (bands at 520 k-points) on 16 vCPUs, summing to 62 s.", "BoltzTraP2, band interpolation and Boltzmann transport, 3 runs (8 atoms, 4 bands): from 4 s (84 irreducible k-points) to 5 s (520 irreducible k-points) on 4 vCPUs (AMD EPYC), summing to 13 s.", "Together these used 19 vCPU-minutes."]}}